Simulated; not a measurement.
{"formula": "RuAl", "space_group": "Pm-3m", "property": "the elastic constants, and the bulk, shear and Young's moduli", "method": {"name": "small strains, starting from the crystal as relaxed in SCAN", "program": "VASP 6.6.1", "run_in": "SCAN", "as_run": ["VASP strained the relaxed crystal, in SCAN."], "in_general": "The cell is strained slightly along each independent direction, its atoms are relaxed, and the elastic constants are read from the stresses, in the ground state's own method and magnetic order. The moduli are Hill's means for a dense polycrystal at 0 K. They say how a perfect crystal gives at first, and nothing of when it yields or breaks. Our DFT code, VASP or ABINIT gives the forces and stresses, and our own scripts fit the constants to them. Outside our DFT code they also relax the atoms, and they correct VASP's stress for its cutoff."}, "notes": ["VASP strained the relaxed crystal, in SCAN."], "values": {"bulk_modulus_in_GPa": 235, "shear_modulus_in_GPa": 125, "Young's_modulus_in_GPa": 319}, "structure": {"cell": {"a": 2.966}, "sites": [["Ru", "1a", 0, 0, 0], ["Al", "1b", 0.5, 0.5, 0.5]], "relaxed_in": "SCAN", "starting_structure": "a measured one from the Crystallography Open Database"}, "notes_on_the_results": {"notes": ["Elastic constants in GPa (atoms relaxed under strains of about 2%): C₁₁ = 377, C₁₂ = 164, C₄₄ = 139.", "A polycrystal, by Hill's mean: bulk modulus 235 GPa, shear modulus 125 GPa, Young's modulus 319 GPa, Poisson's ratio 0.27."]}, "run_times": {"this_calculation": ["The learned potential PET-OMat, finite-difference Hessian to precondition DFT's relaxation, 2 runs (2 atoms): 1 s each on 4 vCPUs (Intel Xeon).", "VASP, SCAN relaxation in a fixed cell for the elastic constants, 2 runs (2 atoms, 27×27×27 k-mesh, 1 step): 3.2 to 3.6 min each on 16 vCPUs (AMD EPYC).", "Together these used 1.8 vCPU-hours."]}}